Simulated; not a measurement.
{"series": "Loss of X from Rh(CO)2X as a radical, in the gas", "what_changes": "the ligand X", "about": "These values are gathered from the members' own records, and the series may have further members that aren't given here. A pair of members is compared in the methods that have both. The methods disagree on it if two put it in opposite orders, each by more than any stated margin, and it's otherwise too close to tell if one is within that margin. Signs are counted likewise. A percentage is null where the mean size is within the margin. Agreement between methods doesn't show that they're right.", "quantities": [{"quantity": "the reaction's enthalpy at 298 K, in kJ/mol", "methods_and_checks": ["Single points, in Gaussian bases, on PBE0-D3(BJ) structures, with shared vibrational and spin–orbit terms. CCSD(T) is in a triple-zeta basis, with MP2's correction to quadruple zeta. A member may never have been made. The check that follows covers only the members that are marked as within it. On 30 measured transition metals' bond enthalpies (nearly all to F, Cl or methyl, and none of them to Zr or Hf), ωB97M-V is off by a mean of 18 kJ/mol (4.8%), and passes the marks that were set beforehand."], "members": [{"member": "RhCp(CO)2 (X = Cp)", "note": "ωB97M-V's reaction energy is 26 kJ/mol below CCSD(T)'s 411 (both electronic), so the main value is unsure. Its own record has more doubts.", "ωB97M-V": 368.8, "PBE0-D3(BJ)": 363.7, "r²SCAN-D4": 364.7, "ωB97M(2)": 412.7, "CCSD(T)": 394.9}, {"member": "Rh(MeCp)(CO)2 (X = MeCp, methylcyclopentadienyl)", "note": "ωB97M-V's reaction energy is 30 kJ/mol below CCSD(T)'s 405 (both electronic), so the main value is unsure. Its own record has more doubts.", "ωB97M-V": 360.8, "PBE0-D3(BJ)": 355.0, "r²SCAN-D4": 356.2, "ωB97M(2)": 407.3, "CCSD(T)": 390.7}, {"member": "Rh(EtCp)(CO)2 (X = EtCp, ethylcyclopentadienyl)", "note": "ωB97M-V's reaction energy is 30 kJ/mol below CCSD(T)'s 408 (both electronic), so the main value is unsure. Its own record has more doubts.", "ωB97M-V": 363.7, "PBE0-D3(BJ)": 357.5, "r²SCAN-D4": 358.3, "ωB97M(2)": 410.3, "CCSD(T)": 393.7}, {"member": "Rh(C5Me5)(CO)2 (X = C5Me5, pentamethylcyclopentadienyl)", "note": "ωB97M-V's reaction energy is 36 kJ/mol below CCSD(T)'s 408 (both electronic), so the main value is unsure. Its own record has more doubts.", "ωB97M-V": 356.7, "PBE0-D3(BJ)": 348.8, "r²SCAN-D4": 350.3, "ωB97M(2)": 408.8, "CCSD(T)": 392.7}, {"member": "Rh(allyl)(CO)2 (X = allyl, allyl)", "note": "The DFT code warned of allyl in CCSD(T) (reference not lowest), so that method's value is less sure.", "ωB97M-V": 320.7, "PBE0-D3(BJ)": 311.3, "r²SCAN-D4": 308.8, "ωB97M(2)": 352.8, "CCSD(T)": 337.7}, {"member": "RhCl(CO)2 (X = Cl)", "ωB97M-V": 359.8, "PBE0-D3(BJ)": 359.6, "r²SCAN-D4": 373.0, "ωB97M(2)": 370.5, "CCSD(T)": 363.0}, {"member": "Rh(hfac)(CO)2 (X = hfac, hexafluoroacetylacetonato)", "ωB97M-V": 427.4, "PBE0-D3(BJ)": 422.3, "r²SCAN-D4": 435.8, "ωB97M(2)": 453.6, "CCSD(T)": 444.7}, {"member": "Rh(thd)(CO)2 (X = thd, 2,2,6,6-tetramethyl-3,5-heptanedionato)", "ωB97M-V": 411.5, "PBE0-D3(BJ)": 406.2, "r²SCAN-D4": 419.7, "ωB97M(2)": 442.1, "CCSD(T)": 433.8}, {"member": "Rh(Me-amd)(CO)2 (X = Me-amd, N,N'-dimethylacetamidinato)", "note": "ωB97M-V's reaction energy is 27 kJ/mol below CCSD(T)'s 411 (both electronic), so the main value is unsure. The DFT code warned of Me-amd in CCSD(T) (reference not lowest), so that method's value is less sure. Its own record has more doubts.", "ωB97M-V": 369.4, "PBE0-D3(BJ)": 363.1, "r²SCAN-D4": 368.1, "ωB97M(2)": 405.3, "CCSD(T)": 396.3}, {"member": "Rh(iPr-amd)(CO)2 (X = iPr-amd, N,N'-diisopropylacetamidinato)", "note": "ωB97M-V's reaction energy is 28 kJ/mol below CCSD(T)'s 426 (both electronic), so the main value is unsure. Its own record has more doubts.", "ωB97M-V": 384.4, "PBE0-D3(BJ)": 378.2, "r²SCAN-D4": 383.0, "ωB97M(2)": 420.8, "CCSD(T)": 412.5}], "agreement": {"margin": 4.0, "all methods": {"on_each_member's_sign": {"agree": 10, "disagree": 0}, "on_each_pair's_order": {"agree": 31, "disagree": 6, "too_close_to_tell": 8}}, "PBE0-D3(BJ) against ωB97M-V": {"on_each_member's_sign": {"agree": 10, "disagree": 0}, "on_each_pair's_order": {"agree": 39, "disagree": 0, "too_close_to_tell": 6}, "mean_difference": -5.75, "mean_absolute_difference_as_percent_of_the_mean_size": 1.5, "mean_absolute_difference_in_changes_between_members_as_percent_of_their_mean_size": 7.4}, "r²SCAN-D4 against ωB97M-V": {"on_each_member's_sign": {"agree": 10, "disagree": 0}, "on_each_pair's_order": {"agree": 38, "disagree": 2, "too_close_to_tell": 5}, "mean_difference": -0.53, "mean_absolute_difference_as_percent_of_the_mean_size": 1.7, "mean_absolute_difference_in_changes_between_members_as_percent_of_their_mean_size": 27.4}, "ωB97M(2) against ωB97M-V": {"on_each_member's_sign": {"agree": 10, "disagree": 0}, "on_each_pair's_order": {"agree": 33, "disagree": 1, "too_close_to_tell": 11}, "mean_difference": 36.1, "mean_absolute_difference_as_percent_of_the_mean_size": 9.7, "mean_absolute_difference_in_changes_between_members_as_percent_of_their_mean_size": 42.1}, "CCSD(T) against ωB97M-V": {"on_each_member's_sign": {"agree": 10, "disagree": 0}, "on_each_pair's_order": {"agree": 34, "disagree": 0, "too_close_to_tell": 11}, "mean_difference": 23.7, "mean_absolute_difference_as_percent_of_the_mean_size": 6.4, "mean_absolute_difference_in_changes_between_members_as_percent_of_their_mean_size": 31.2}}}]}